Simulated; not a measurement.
{"formula": "Al2SiO5", "space_group": "Pnma", "property": "point defect", "of": {"defect": "P on Si's site"}, "method": {"name": "DD-RSH-CAM supercell at one k-point, with the atoms held where r²SCAN left them after a search in PBEsol, and corrected for its size", "program": "VASP 6.6.1, with our DFT code for the band gap and the permittivities, and pydefect 0.10.1 for the correction", "known_error": "Seventeen donors' levels were 0.19 eV from measured ones on average, but the six deeper than 0.1 eV were 0.4 off and the worst 1.7."}, "notes": ["Charges from +1 to −1 were calculated, in a supercell of 64 atoms whose images lie 9.5 Å apart. There, at one mean-value k-point, away from Γ, VASP relaxed twelve defect structures with PBEsol, and then, with r²SCAN, the best at each charge that the defect held. A relaxation stops, often at its first step in the second functional, once it is predicted to gain under 4 meV more in the first or 8 meV in the second, and that gain is counted. One that runs out of steps may have up to 50 meV left. The size correction (after Kumagai and Oba) uses a static permittivity of 6.5 to 7.5 by axis.", "VASP then ran DD-RSH-CAM on four of the defect's structures and on the perfect cell, with the atoms held. Those are the states that were stable in r²SCAN or might become so, and the hybrid hasn't tested any other charge. The valence-band top is the perfect cell's highest level, moved by r²SCAN's step from its k-point to the true top, and the gap of 9.5 eV is DD-RSH-CAM's by our DFT code. DD-RSH-CAM's share of exact exchange falls from 100% at short range to 36% at long range, which is the inverse of the crystal's electronic permittivity, and is half way between at 0.3 Å.", "Only the nearest neighbours are listed, so longer bonds may be left out.", "In our tests on nine oxides of Zn, Cd or main-group metals, DD-RSH-CAM's gap was always wider than the measured one, by 0.7 eV on average. So this gap may be too wide, and levels may lie nearer one edge or both than is given.", "The remaining notes are on the crystal's structure and ground state.", "The gap in r²SCAN is typically 20 to 30% too narrow, by our tests."], "caution": "Some of these results are doubtful; see the notes after them.", "values": {"host_band_gap_eV": 9.55, "stable_charges": [1, -1], "transition_levels": [{"charges": "+1/-1", "above_valence_band_eV": 7.52, "below_conduction_band_eV": 2.02}]}, "structure": {"cell": {"a": 7.68, "b": 5.767, "c": 7.499}, "sites": [["Al", "4a", 0, 0, 0], ["Al", "4c", 0.1549, 0.25, 0.3575], ["Si", "4c", 0.3403, 0.25, 0.8464], ["O", "4c", 0.0017, 0.25, 0.5231], ["O", "4c", 0.0665, 0.25, 0.1431], ["O", "4c", 0.4091, 0.25, 0.6399], ["O", "8d", 0.2227, 0.0143, 0.8742]], "relaxed_in": "r²SCAN", "starting_structure": "a measured one from the Crystallography Open Database"}, "ground_state": {"method": "r²SCAN", "program": "our DFT code", "energy_above_hull_meV_per_atom": 0, "magnetic_order": "none"}, "notes_on_the_results": {"notes": ["As the Fermi level rises through the gap, the defect's charge goes from +1 to −1. (+1/−1) lies 7.52 eV above the valence-band top and 2.02 eV below the conduction-band bottom. It takes more than one electron at once (negative U), and there the charge 0 lies 1.20 eV higher.", "Counting from the valence-band top, the study from r²SCAN's energies, in HSE06's gap of 7.1 eV, has (+1/0) at 5.36 eV; (0/−1) unsettled at 5.73 eV. That puts (+1/0) 1.71 eV below HSE06's conduction-band bottom. That study's energy at a charge of 0 isn't plain r²SCAN's, whose self-interaction tends to spread a carrier. The trapped electron's energy is taken from its orbital, as calculated in the same structure without that carrier.", "At a charge of +1, it has 4 O at 1.50 to 1.56 Å, where Si had 4 O at 1.58 to 1.65 Å. At a charge of −1, it has 3 O at 1.57 to 1.67 Å, where Si had 4 O at 1.58 to 1.65 Å (of which 1 O is now 3.19 Å away), and lies 1.2 Å off the site.", "At a charge of −1, DD-RSH-CAM leaves a force of 0.9 eV/Å, net of any in the perfect cell, on an atom, so that state might gain up to some tenths of an eV by relaxing. With self-interaction taken out, the study in r²SCAN traps an electron 1.71 eV from the conduction-band bottom, at a charge of 0. Methods can differ by half an eV or more on such a carrier, even on one structure.", "Another form of this crystal is 5 meV per atom lower, so this one may be unstable to a distortion that this supercell can't hold."]}, "run_times": {"this_property": ["Our DFT code, r²SCAN DFPT permittivity and Born charges with their ground state (32 atoms, 36 k-points, further k-points of its own for the field's response): 14 s on 16 vCPUs (AMD EPYC).", "Our DFT code, RPA@r²SCAN dielectric matrix at one q-point with its ground state (32 atoms, 2 k-points, 1,386 empty bands, 150 eV screening cutoff): 40 s on 16 vCPUs (AMD EPYC).", "Our DFT code, DD-RSH-CAM single point (32 atoms, 16 k-points): 56 s on 16 vCPUs (AMD EPYC).", "Our DFT code, DD-RSH-CAM's screened stand-in single point with band energies (32 atoms, 16 k-points, bands at 2 k-points): 1.7 min on 16 vCPUs (AMD EPYC).", "Our DFT code, r²SCAN single point (32 atoms, 36 k-points): 11 s on 4 vCPUs (AMD EPYC).", "Our DFT code, HSE06 single point with band energies (32 atoms, 16 k-points, bands at 2 k-points): 62 s on 16 vCPUs (AMD EPYC).", "Our DFT code, r²SCAN single point with band energies (32 atoms, 54 k-points, bands at 4 k-points): 15 s on 4 vCPUs (AMD EPYC).", "Our DFT code, r²SCAN DFPT Γ-point phonons, permittivity and Born charges with their ground state (32 atoms, 36 k-points, further k-points of its own for the field's response): 47 s on 16 vCPUs (AMD EPYC).", "pydefect, finite-size charge corrections, 16 runs: 2 to 3 s each on 4 vCPUs, summing to 33 s.", "Its runs, timed or not, include those on the perfect crystal, and the semilocal search for the defect's structures."]}}